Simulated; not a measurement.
{"formula": "NiO", "space_group": "Fm-3m", "property": "the gap in a hybrid made for molecules, with unscreened exchange at long range", "method": {"name": "a long-range corrected hybrid, starting from the crystal as relaxed in r²SCAN+U (U = 2.4 eV on Ni)", "program": "dft", "settings": {"hybrid": "CAM-B3LYP"}, "run_in": "CAM-B3LYP", "as_run": ["The DFT code calculated the crystal as relaxed in r²SCAN+U, with no atom moved and in its magnetic order, in CAM-B3LYP, which has 19% exact exchange at short range and 65% at long range, with parameters fitted to molecules."], "in_general": "CAM-B3LYP (Yanai et al., 2004) and LC-ωPBE (Vydrov and Scuseria, 2006) lack a crystal's screening. Spin–orbit coupling and zero-point motion are left out. Allowing for those, in our tests CAM-B3LYP's gaps were 1 to 3 eV too wide in semiconductors and main-group oxides, and LC-ωPBE's 4 to 5, reaching 5 and 7 with partly filled d shells. CAM-B3LYP was within about 1 eV in alkali halides and alkaline-earth fluorides. The DFT code gives the levels and the moments. Our own scripts find the band edges, taking levels between the k-mesh's points from a like hybrid of shorter range."}, "notes": ["The DFT code calculated the crystal as relaxed in r²SCAN+U, with no atom moved and in its magnetic order, in CAM-B3LYP, which has 19% exact exchange at short range and 65% at long range, with parameters fitted to molecules."], "structure": {"cell": {"a": 4.183}, "sites": [["Ni", "4a", 0, 0, 0], ["O", "4b", 0.5, 0.5, 0.5]], "relaxed_in": "r²SCAN+U (U = 2.4 eV on Ni)", "starting_structure": "a measured one from the Crystallography Open Database"}, "values": {"band_gap_by_CAM-B3LYP_in_eV": 7.66}, "notes_on_the_results": {"notes": ["Band gap (CAM-B3LYP): 7.66 eV, indirect. The least direct gap is 8.14 eV. That is in the zone of the magnetic cell, which is twice as large as the crystal's primitive cell and folds its bands. r²SCAN+U's own gap is 3.44 eV, and its least direct gap is 3.86 eV.", "Moments in CAM-B3LYP: Ni 1.68 (1.66 before) μB, with a net moment of 0.00 μB per formula unit."]}, "run_times": {"this_calculation": ["CAM-B3LYP single point (4 atoms, 196 k-points, spin-polarised): 14 s on 16 vCPUs (Intel Xeon).", "The DFT code, double-range-separated hybrid single point with band energies (4 atoms, 196 k-points, bands at 6 k-points, spin-polarised): 25 s on 16 vCPUs (AMD EPYC).", "Together these used 10 vCPU-minutes."]}}